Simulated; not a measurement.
{"formula": "HfZrO4", "space_group": "P2_1", "property": "a dopant's or impurity's charge states, levels and formation energy", "of": {"defect": "In on Hf's site"}, "series": ["Guests on Hf's site in HfZrO4 (P2_1)", "In on Hf's site in different crystals"], "results": {"r²SCAN": {"method": {"name": "r²SCAN supercell at one k-point, searched from several starting structures in PBEsol, corrected for its size, and set against HSE06's band edges, with the energies of the states that are stable or nearly so from a larger supercell of 192 atoms", "program": "VASP 6.6.1 for the supercells and the alignment of the band edges, and our DFT code for the host's permittivities, gap in HSE06 and competing phases, with our own scripts for the search, the relaxations and the size correction", "known_error": "As it's run here, 23 levels of single acceptors were 0.20 eV from measured ones on average, or 48% of their mean depth, and mostly too deep. It gave no value for 1 more, which may be the harder ones. The tests of the method as it's run here weren't blind: the calculation, and our rules for which values count, were refined after results on those cases had been seen, though nothing was fitted to them. With earlier builds and no larger supercell, a blind test missed our pass mark on 15 acceptors, whose depths were 0.20 eV from measured ones on average (75% of the mean depth), and mostly too large. Localised holes have come out as much as 0.8 eV too deep, which for Zn in Ga₂O₃ was 108% of the measured depth. Formation energies were checked only for 8 interstitial 3d metals in Si, and were 0.43 eV (16%) from measured ones on average, and mostly too low.", "formation_energies": "They are VASP's, all lowered by 0.25 eV, which is our DFT code's difference from it on single points at a charge of −1, each with its own elements. That is because VASP's PAW files here are lighter."}, "values": {"host_band_gap_in_HSE06_eV": 5.71, "stable_charges": [1, 0, -1], "transition_levels": [{"charges": "+1/0", "rests_on": "the carrier's orbital in the distorted cell without it, which avoids self-interaction", "above_valence_band_eV": 0.78, "below_conduction_band_eV": 4.92}, {"charges": "0/-1", "rests_on": "the carrier's orbital in the distorted cell without it, which avoids self-interaction", "above_valence_band_eV": 0.83, "below_conduction_band_eV": 4.87, "kind": "hole localised at the defect"}], "formation_energy_with_fermi_level_at_valence_band_top_eV": {"+1": 1.16, "0": 1.94, "-1": 2.77}, "formation_energy_with_fermi_level_in_mid_gap_eV": -0.08, "growth_for_these_energies": {"favours_the_defect": "most", "chemical_potentials_from_elements_at_0_K_eV": {"In": -2.98, "Hf": -9.21}, "in_equilibrium_with": ["the phases into which the crystal would decompose, in its place", "O₂ gas at 1000 K and 1 bar", "solid In₂O₃ from the Materials Project", "solid HfO₂ from the Materials Project"]}, "unpaired_electrons": {"+1": 0, "0": 1, "-1": 0}, "capture_of_a_carrier": {"charge_before": 0, "captures": "electron", "zero_phonon_line_eV": 4.87, "relaxation_energy_eV": 1.14, "mean_phonon_energy_meV": 52, "huang_rhys_factor": 21.9, "classical_barrier_to_nonradiative_capture_eV": 3.08, "emission_peak_if_radiative_eV": 3.74, "emission_width_at_300_K_eV": 0.65}, "further_charges_may_be_stable": true}, "bader_charges": {"method": "Bader's partition of r²SCAN's density in our DFT code, on VASP's structures and spins, in units of e. They are usually much smaller than formal charges.", "by_the_cell's_charge": {"+1": {"guest": 2.0, "atom_that_it_replaces": 2.74, "nearest_neighbours": [{"element": "O", "count": 6, "mean_charge": -1.34, "in_the_perfect_crystal": -1.36}]}, "−1": {"guest": 2.03, "atom_that_it_replaces": 2.74, "nearest_neighbours": [{"element": "O", "count": 7, "mean_charge": -1.34, "in_the_perfect_crystal": -1.36}]}}}, "second_code": {"method": "Our DFT code repeated the stable states in r²SCAN as single points on VASP's structures and spins, with its own PAW files and its own energies of the elements. It then searched each for a lower electronic state, with the spin free and the atoms held. The structures, the band edges, any change in a larger supercell and any hydrogen-like estimate are taken from the first calculation, so those aren't checked. For a localised carrier only the closed shell at its structure was repeated, since its energy is taken from that.", "levels_above_valence_band": {"(+1/0)": {"VASP_eV": 0.78, "dft_eV": 0.84, "difference_as_percent_of_the_gap": 1.1}, "(0/−1)": {"VASP_eV": 0.83, "dft_eV": 0.83, "difference_as_percent_of_the_gap": -0.1}}, "formation_energy_from_the_elements_in_mid_gap": {"VASP_eV": 6.39, "dft_eV": 6.14, "difference_as_percent": -3.9}, "search_by_charge": {"+1": "It found no state more than 0.05 eV lower.", "−1": "It found no state more than 0.05 eV lower."}}}, "HSE06": {"method": {"name": "HSE06 supercell at one k-point, with the atoms relaxed from where r²SCAN left them after a search in PBEsol, and corrected for its size, with r²SCAN's changes of energy in a larger supercell of 192 atoms", "program": "Our DFT code, after the semilocal runs in VASP 6.6.1, with our own scripts for the search, the relaxations and the size correction", "known_error": "As it's run here, 22 levels of single acceptors were 0.12 eV from measured ones on average, or 29% of their mean depth. It gave no value for 2 more, which may be the harder ones. The tests of the method as it's run here weren't blind: the calculation, and our rules for which values count, were refined after results on those cases had been seen, though nothing was fitted to them. It usually binds a localised hole less deeply than the study in r²SCAN does."}, "values": {"host_band_gap_eV": 5.74, "stable_charges": [1, -1], "transition_levels": [{"charges": "+1/-1", "above_valence_band_eV": 0.99, "below_conduction_band_eV": 4.75}], "further_charges_may_be_stable": true}}, "DD-RSH-CAM": {"method": {"name": "DD-RSH-CAM supercell at one k-point, with the atoms relaxed from where r²SCAN left them after a search in PBEsol, and corrected for its size, with r²SCAN's changes of energy in a larger supercell of 192 atoms", "program": "Our DFT code, after the semilocal runs in VASP 6.6.1, with our own scripts for the search, the relaxations and the size correction", "known_error": "As it's run here, 20 levels of single acceptors were 0.53 eV from measured ones on average, or 122% of their mean depth, and mostly too deep. We count that as a miss. It gave no value for 4 more, which may be the harder ones. The tests of the method as it's run here weren't blind: the calculation, and our rules for which values count, were refined after results on those cases had been seen, though nothing was fitted to them. Localised holes have come out over 1 eV too deep, which for Li in MgO is over 150% of the measured depth."}, "values": {"host_band_gap_eV": 6.72, "stable_charges": [1, -1], "transition_levels": [{"charges": "+1/-1", "above_valence_band_eV": 1.68, "below_conduction_band_eV": 5.05}], "further_charges_may_be_stable": true}}}, "formation_energy_from_the_elements_in_mid_gap": {"about": "The guest comes from its element at 0 K, and any atom that it replaces returns to its own, so no compound limits their chemical potentials. The Fermi level is in the middle of HSE06's gap, and each method has its own lowest charge there. The elements have r²SCAN's structures and magnetic orders in each method, but for weak moments and moves worth under 0.05 eV, and any change that r²SCAN found in a larger supercell is added in each. Unless it's noted otherwise, the r²SCAN and rev-vdW-DF2 values are VASP's, shifted by our DFT code's difference from it on single points in r²SCAN. The HSE06 value comes from the same code and supercells as its levels, with no dispersion forces. The rev-vdW-DF2 value comes from single points in VASP on r²SCAN's structures and spins, at each charge within 0.5 eV of the lowest in r²SCAN. HSE06's and rev-vdW-DF2's formation energies haven't been checked against measurements. HSE06's value rests on elemental Hf, and a hybrid is poorly suited to a metal with partly filled d bands. The shift of VASP's values is 0.25 eV downwards.", "r²SCAN": {"program": "VASP, shifted towards our DFT code", "charge": -1, "energy_eV": 6.14}, "HSE06": {"program": "our DFT code", "charge": -1, "energy_eV": 6.36, "by_charge_with_fermi_level_at_valence_band_top_eV": {"+1": 7.25, "−1": 9.23}}, "rev-vdW-DF2": {"program": "VASP, shifted towards our DFT code", "charge": -1, "energy_eV": 6.07}, "agreement": {"on_the_sign": "they agree", "spread_eV": 0.29, "spread_as_percent_of_the_mean_size": 5}}, "explaining_quantities": {"about": "These are for the first supercell, and the charges that came out stable, except those whose energy is only an estimate. Each functional relaxes from the last one's structure, and stops once it's predicted to gain under 8 meV more (16 in r²SCAN, after its first step), so distances may be a few hundredths of an Å off its own minimum, or still the last one's. One k-point can split bonds that should be equal, by as much as 6% for a soft centre in a narrow gap, and so a splitting of that size doesn't show a real distortion. A guest's move off its site may be false too. Orbitals are Kohn–Sham ones at the supercell's one k-point, which misses the band edges, and count from that functional's own valence-band top with no correction for the cell's charge, so they aren't transition levels. The nearest atoms needn't all be bonded.", "host_band_edges_on_r²SCAN's_structure_with_the_mean_potentials_aligned": {"r²SCAN": {"valence_band_top_eV": 0.0, "conduction_band_bottom_eV": 4.57}, "HSE06": {"valence_band_top_eV": -0.73, "conduction_band_bottom_eV": 4.98}}, "host_static_permittivity_in_r²SCAN_principal_values": [20.5, 24.6, 25.8], "r²SCAN": {"moments_and_shares": "within VASP's atomic spheres", "nearest_atoms_of_the_replaced_atom_Å": {"O": [2.03, 2.11, 2.13, 2.13, 2.14, 2.23, 2.25]}, "by_charge": {"+1": {"nearest_atoms_Å": {"O": [2.08, 2.17, 2.17, 2.28, 2.29, 3.12]}, "guest_off_its_site_Å": 0.14, "largest_move_of_a_host_atom_Å": 0.93, "the_cell's_moment_μB": 0, "highest_filled_orbital": {"eV": -0.07, "percent_on_the_guest": 0}, "lowest_empty_orbital": {"eV": 3.3, "percent_on_the_guest": 2}}, "0": {"nearest_atoms_Å": {"O": [2.12, 2.14, 2.19, 2.22, 2.23, 2.23, 2.37]}, "guest_off_its_site_Å": 0.1, "largest_move_of_a_host_atom_Å": 0.13, "percent_of_the_trapped_carrier_on_the_guest": 0}, "-1": {"nearest_atoms_Å": {"O": [2.08, 2.14, 2.2, 2.23, 2.26, 2.29, 2.39]}, "guest_off_its_site_Å": 0.06, "largest_move_of_a_host_atom_Å": 0.15, "the_cell's_moment_μB": 0, "highest_filled_orbital": {"eV": -0.07, "percent_on_the_guest": 0}, "lowest_empty_orbital": {"eV": 4.61, "percent_on_the_guest": 3}}}}, "HSE06": {"moments_and_shares": "Hirshfeld's and Voronoi's, in our DFT code", "nearest_atoms_of_the_replaced_atom_Å": {"O": [2.04, 2.12, 2.14, 2.14, 2.14, 2.23, 2.26]}, "by_charge": {"+1": {"nearest_atoms_Å": {"O": [2.07, 2.15, 2.16, 2.29, 2.3]}, "guest_off_its_site_Å": 0.15, "largest_move_of_a_host_atom_Å": 0.94, "the_cell's_moment_μB": 0, "highest_filled_orbital": {"eV": -0.07, "percent_on_the_guest": 0}, "lowest_empty_orbital": {"eV": 5.11, "percent_on_the_guest": 4}}, "-1": {"nearest_atoms_Å": {"O": [2.08, 2.14, 2.2, 2.21, 2.25, 2.29, 2.41]}, "guest_off_its_site_Å": 0.06, "largest_move_of_a_host_atom_Å": 0.13, "the_cell's_moment_μB": 0, "highest_filled_orbital": {"eV": -0.07, "percent_on_the_guest": 0}, "lowest_empty_orbital": {"eV": 5.8, "percent_on_the_guest": 2}}}}, "DD-RSH-CAM": {"moments_and_shares": "Hirshfeld's and Voronoi's, in our DFT code", "nearest_atoms_of_the_replaced_atom_Å": {"O": [2.04, 2.11, 2.12, 2.12, 2.15, 2.24, 2.3]}, "by_charge": {"+1": {"nearest_atoms_Å": {"O": [2.07, 2.15, 2.15, 2.31, 2.32, 3.06]}, "guest_off_its_site_Å": 0.15, "largest_move_of_a_host_atom_Å": 0.98, "the_cell's_moment_μB": 0, "highest_filled_orbital": {"eV": -0.07, "percent_on_the_guest": 0}, "lowest_empty_orbital": {"eV": 6.33, "percent_on_the_guest": 7}}, "-1": {"nearest_atoms_Å": {"O": [2.08, 2.14, 2.19, 2.21, 2.23, 2.29, 2.44]}, "guest_off_its_site_Å": 0.05, "largest_move_of_a_host_atom_Å": 0.13, "the_cell's_moment_μB": 0, "highest_filled_orbital": {"eV": -0.07, "percent_on_the_guest": 0}, "lowest_empty_orbital": {"eV": 6.79, "percent_on_the_guest": 2}}}}}, "structure": {"host": {"relaxed_in": "r²SCAN", "relaxed_by": "our DFT code", "cell": {"a": 5.051, "b": 5.078, "c": 5.266, "beta": 90.03}, "sites": [["Hf", "2a", 0.2324, 0, 0.032], ["Zr", "2a", 0.234, 0.501, 0.4687], ["O", "2a", 0.0368, 0.2497, 0.7328], ["O", "2a", 0.0386, 0.7501, 0.7708], ["O", "2a", 0.428, 0.1385, 0.3663], ["O", "2a", 0.4337, 0.6431, 0.1328]], "starting_structure": "an ordered model of a disordered alloy, made by putting other elements into a structure from the Materials Project or the Crystallography Open Database and relaxing it with the learned potential PET-OMat"}, "defect_in_r²SCAN": {"supercell_vectors_Å": [[-0.005, 0.0, 10.532], [10.099, 0.0, 5.265], [-0.002, 10.155, 5.266]], "the_16_nearest_atoms_from_the_guest_by_charge_Å": {"+1": [["O", 1.72, 0.85, -0.75], ["O", -1.01, -1.25, -1.32], ["O", 1.16, -1.66, 0.78], ["O", -1.18, 1.35, 1.22], ["O", -1.36, -1.24, 1.35], ["O", -1.04, 1.36, -1.53], ["O", 1.71, -1.74, -1.94], ["O", 1.15, 0.88, 2.79], ["Hf", -2.33, -2.48, -0.2], ["Zr", 0.05, -2.46, 2.42], ["Zr", -2.38, 0.06, -2.51], ["Hf", -2.3, 2.58, -0.21], ["O", -3.34, 0.78, -0.72], ["O", 1.04, 3.31, 0.73], ["Zr", -2.31, 0.08, 2.74], ["Zr", 2.7, 0.08, -2.5]], "0": [["O", -0.96, -1.22, -1.45], ["O", 1.72, 0.85, -0.94], ["O", 1.07, 0.81, 1.73], ["O", -1.39, 1.37, 1.06], ["O", -1.36, -1.26, 1.23], ["O", 1.1, -1.87, 0.52], ["O", -0.98, 1.38, -1.66], ["O", 1.79, -1.77, -2.13], ["Zr", 0.06, -2.48, 2.26], ["Hf", -2.29, -2.48, -0.38], ["Zr", 0.06, 2.61, 2.24], ["Zr", -2.29, 0.08, 2.59], ["Hf", -2.27, 2.6, -0.38], ["Zr", -2.3, 0.08, -2.68], ["O", -3.32, 0.81, -0.91], ["O", 1.11, 3.37, 0.5]], "-1": [["O", 1.7, 0.81, -0.89], ["O", -1.04, -1.24, -1.4], ["O", 0.98, 0.79, 1.8], ["O", 1.01, -1.91, 0.57], ["O", -1.46, 1.34, 1.08], ["O", -1.43, -1.27, 1.26], ["O", -1.1, 1.36, -1.63], ["O", 1.68, -1.8, -2.08], ["Zr", -0.03, -2.5, 2.3], ["Zr", -0.03, 2.58, 2.29], ["Hf", -2.38, -2.49, -0.33], ["Hf", -2.37, 2.57, -0.33], ["O", 1.0, 3.34, 0.54], ["Zr", -2.38, 0.05, 2.62], ["Zr", -2.39, 0.05, -2.64], ["O", -3.43, 0.77, -0.86]]}}}, "notes": {"on all the methods": ["Charges from +1 to −3 were calculated, in a supercell of 96 atoms whose images lie 10.5 Å apart. There, at one mean-value k-point, away from Γ, VASP relaxed 78 defect structures with PBEsol, and then, with r²SCAN, the best at each charge that the defect held. A relaxation stops, often at its first step in the second functional, once it is predicted to gain under 4 meV more in the first or 8 meV in the second (16 after its first step), and that gain is counted. One that runs out of steps may have up to 50 meV left. The size correction (after Kumagai and Oba) uses a static permittivity of 20 to 26 by axis. Of the structures in PBEsol, 16 began from random distortions, at charges of +1 and −1, and ten of these came to no usable end. Where PBEsol left other forms near the best there, the lowest few were relaxed in r²SCAN too. Last, at +1, 16 in PBEsol began with two of the host's O atoms joined. That stage, with its finds carried to nearby charges, lowered the first supercell's own state by 0.20 eV at +1.", "The search didn't go past a charge of +1, at which two O are bonded to each other. Such a state can often take a further hole, so a higher charge may be stable.", "This In has no valence electron left to give once the defect's charge is −1, so at +1 the further holes are on the host's atoms.", "Only the nearest neighbours are listed, so longer bonds may be left out.", "Every value leaves out spin–orbit coupling, which in r²SCAN narrows the host's gap by 0.03 eV (1%).", "The host was relaxed with its symmetry kept. On a coarser k-mesh that both codes took, VASP's gap with the supercell's PAW files differs from our DFT code's in HSE06 by −0.027 eV (−0.5%), and in DD-RSH-CAM by −0.045 eV (−0.7%). The conduction-band bottom is set by our DFT code's gap, so depths below it from VASP's cells would change by as much against VASP's own.", "DD-RSH-CAM's share of exact exchange comes from the electronic permittivity in r²SCAN, and wasn't made self-consistent. Fitted to the screening in the random-phase approximation on r²SCAN's bands, its inverse range is 1.51 Å⁻¹.", "The search can still miss a lower structure. In 91 settled defects of a random sample, twelve further random starting structures at each charge that they held lowered the least energy at some Fermi level by over 0.1 eV in 11, in r²SCAN's first supercell. The median of those falls was 0.4 eV (17% of the gap), and the largest 1.9 eV. Counting unstable charges too, 27 of 424 states fell by over 0.1 eV. This record's values include no such further random structures.", "At a charge of +1, the stage with random starts replaced the search's earlier state, for a gain of under 0.5 eV. That earlier state didn't go on to any larger supercell or hybrid, where it could be the lower. ", "To scale any error here, 0.1 eV is 1.8% of this crystal's gap in HSE06. The tests and other runs of ours that the methods' notes cite mostly used earlier builds of the programs."], "on r²SCAN": ["Aligned by the mean electrostatic potential, HSE06's valence-band top lies 0.73 eV below r²SCAN's, and its conduction-band bottom 0.41 eV above r²SCAN's, whose gap is 4.57 eV with the supercell's settings. Unless it is said below, a deep level stays put while those edges move, so its depth changes by that edge's shift.", "With r²SCAN, VASP also relaxed the states that are stable or nearly so in a larger supercell, of 192 atoms whose images lie 14.3 Å apart, and corrected them likewise. That changed their energies by −0.04 eV at +1, +0.02 eV at 0 with the hole trapped and 0.00 eV at −1. The results include those changes, while the structures and the relaxation that follows a capture are the first cell's. Any other charge takes the change of the nearest one that was repeated without a trapped carrier. Counting from the valence-band top, the first cell alone gave (+1/0) at 0.73 eV; (0/−1) at 0.84 eV.", "At the level (0/−1) the hole is localised on a single O (one with 1 Hf, 1 In and 1 Zr neighbours). Its energy is taken from the orbital that it empties, in the distorted cell with that orbital filled, since r²SCAN would spread it out, and moves with the valence-band top from r²SCAN to HSE06.", "At a charge of −1, it has 7 O at 2.08 to 2.39 Å, where Hf had 7 O at 2.03 to 2.25 Å. At a charge of 0 the defect has the localised hole. 72% of its orbital is on one O, with 9% on another O nearby. The first O's bond to In, of 2.08 Å, lengthens by 0.05 Å, its bond to Hf, of 2.08 Å, lengthens by 0.14 Å, and its bond to Zr, of 2.11 Å, lengthens by 0.17 Å.", "These energies put the crystal 19 meV per atom above its competing phases of other formulas, which is within the functional's error, so it is taken as level with them, which narrows the chemical potentials' range or fixes them.", "At a charge of 0 the defect can capture an electron from the conduction-band bottom, which frees 4.87 eV. The atoms then move, by 2.6 amu^½ Å in mass-weighted distance, and give 1.14 eV to phonons, so the emission peaks at 3.74 eV. Of that relaxation, 0.32 eV is the correction for the cell's size, mostly for the ions' polarisation beyond it. The motion and its forces are only those within the cell. By the forces that set off that motion, the phonons' mean energy is 52 meV, and so the Huang–Rhys factor is 22. That makes the band 0.57 eV wide at half its height in the cold, and 0.65 eV at 300 K. The two states' parabolas cross 3.1 eV up, which is the classical barrier to capture without light. Any error in HSE06's gap passes into these energies. Stiff modes rule the phonons' mean energy, so the Huang–Rhys factor is a lower bound. The electron is taken from its band's edge, though by this method it first traps itself in this crystal, by 0.38 eV, which would lower the zero-phonon line by as much. In our tests of an earlier version of this method in GaN, emission peaks were 0.15 to 0.9 eV too low, or 4 to 26% of its gap.", "By this method a hole also traps itself in the perfect crystal, by 0.58 eV, so no more than the rest of its depth binds it to the defect.", "O₂ is taken as no richer than at 1000 K and 1 bar, and all else is at 0 K. With the Fermi level less than 2.94 eV below the conduction-band bottom its energy is below zero, so it would form until it had pushed the Fermi level back.", "The charge 0 is stable by only 0.03 eV, which is within this method's error, so it may not be stable at all. HSE06 often makes so wide a gap too narrow, by a few tenths of an eV or, in the widest, by over 2 eV, so levels may lie further from one edge or both than is given, and one just inside the true gap may be missed. The edges' error also passes into the formation energies of charged states, and of those with a shallow or localised carrier.", "The chemical potentials rest on energies at 0 K in r²SCAN, by our DFT code, of the elements, the host and any competing phases, each relaxed within its symmetry and searched for lower magnetic states in small cells. Those phases were picked from lists of known and predicted crystals by earlier calculations and learned potentials' estimates, so one may have been missed. Unmeasured cells that seem to be only the host with a little of the guest weren't counted.", "Between the charges +1 and −1 this In's Bader charge changes by only 0.03 e, so the carriers that make that difference probably lie mostly on the host's atoms."], "on HSE06": ["Our DFT code then relaxed the perfect cell and three of the defect's structures in HSE06, on the same lattice. The perfect cell's atoms moved by up to 0.02 Å, which gained 0.13 eV, and the defect's structures were given the same moves beforehand. The valence-band top and the gap of 5.74 eV are HSE06's by our DFT code for the crystal's own cell, whose atoms were relaxed likewise, but on a k-mesh and with its symmetry kept. That widened the gap by 0.03 eV.", "At each structure's end our DFT code searched for a lower electronic state, with the net spin free. The atoms were held in that search, so it can miss a state that is lower only once they have moved. For the states that count it found none more than 0.03 eV lower.", "With r²SCAN, VASP also relaxed the states that are stable or nearly so in a larger supercell, of 192 atoms whose images lie 14.3 Å apart, and corrected them likewise. That changed their energies by −0.04 eV at +1, +0.02 eV at 0 and 0.00 eV at −1. HSE06 wasn't run in that cell, and its energies at those charges are given the same changes. Any other charge takes the change of the nearest one that was repeated without a trapped carrier. Where its own hole is spread and not trapped, that state takes the change of the one without it.", "As the Fermi level rises through the gap, the defect's charge goes from +1 to −1. (+1/−1) lies 0.99 eV above the valence-band top and 4.75 eV below the conduction-band bottom. It takes more than one electron at once (negative U), and there the charge 0 lies 0.37 eV higher.", "Counting from the valence-band top, the study from r²SCAN's energies, in HSE06's gap of 5.71 eV on r²SCAN's structure, has (+1/0) at 0.78 eV; (0/−1) at 0.83 eV. That study's energy at a charge of 0 isn't plain r²SCAN's, whose self-interaction tends to spread a carrier. The trapped hole's energy is taken from its orbital, as calculated in the same structure without that carrier.", "At a charge of −1, it has 7 O at 2.08 to 2.41 Å, where Hf had 7 O at 2.04 to 2.26 Å.", "The defect's own relaxation in HSE06 gained 0.04 eV at +1, 0.02 eV at 0 and 0.01 eV at −1. With self-interaction taken out, the study in r²SCAN traps a hole 0.83 eV from the valence-band top, at a charge of 0. Methods can differ by half an eV or more on such a carrier, even on one structure.", "The following capture's numbers are only for information, and aren't settled, since one of its two states isn't counted as stable. At a charge of 0 the defect can capture an electron from the conduction-band bottom, which frees 5.12 eV. Of that relaxation, 0.32 eV is the correction for the cell's size, mostly for the ions' polarisation beyond it. The motion and its forces are only those within the cell. By the forces that set off that motion, the phonons' mean energy is 52 meV, and so the Huang–Rhys factor is 24. That makes the band 0.59 eV wide at half its height in the cold, and 0.68 eV at 300 K. The two states' parabolas cross 3.1 eV up, which is the classical barrier to capture without light. Any error in HSE06's gap passes into these energies. This capture is at the level (0/−1), 0.62 eV above the valence-band top and 5.12 eV below the conduction-band bottom. That isn't among the levels above, since the state at a charge of 0 misses being stable by 0.37 eV where it comes nearest. In that state, with one unpaired electron and 76% of the atoms' spin on one O, it has 7 O at 2.11 to 2.39 Å, where Hf had 7 O at 2.04 to 2.26 Å.", "HSE06 often makes so wide a gap too narrow, by a few tenths of an eV or, in the widest, by over 2 eV, so levels may lie further from one edge or both than is given, and one just inside the true gap may be missed."], "on DD-RSH-CAM": ["Our DFT code then relaxed the perfect cell and three of the defect's structures in DD-RSH-CAM, on the same lattice. The perfect cell's atoms moved by up to 0.06 Å, which gained 0.25 eV, and the defect's structures were given the same moves beforehand. The valence-band top and the gap of 6.72 eV are DD-RSH-CAM's by our DFT code for the crystal's own cell, whose atoms were relaxed likewise, but on a k-mesh and with its symmetry kept. That widened the gap by 0.06 eV. DD-RSH-CAM's share of exact exchange falls from 100% at short range to 20% at long range, which is the inverse of the crystal's electronic permittivity, and is half way between at 0.3 Å. Where a band edge is made of d levels whose shell isn't full, DD-RSH-CAM's gap can be far too wide: by 1 to 3 eV in the monoxides from MnO to NiO (Liu et al., 2020, J. Phys.: Condens. Matter 32, 015502). In our tests it is 0.7 eV too wide in TiO₂, whose shell is empty, and in LiCoO₂, whose cobalt has no moment, it is 6.5 eV where HSE06 gives 4.2.", "At each structure's end our DFT code searched for a lower electronic state, with the net spin free. The atoms were held in that search, so it can miss a state that is lower only once they have moved. For the states that count it found none more than 0.03 eV lower.", "With r²SCAN, VASP also relaxed the states that are stable or nearly so in a larger supercell, of 192 atoms whose images lie 14.3 Å apart, and corrected them likewise. That changed their energies by −0.04 eV at +1, +0.02 eV at 0 and 0.00 eV at −1. DD-RSH-CAM wasn't run in that cell, and its energies at those charges are given the same changes. Any other charge takes the change of the nearest one that was repeated without a trapped carrier. Where its own hole is spread and not trapped, that state takes the change of the one without it.", "As the Fermi level rises through the gap, the defect's charge goes from +1 to −1. (+1/−1) lies 1.68 eV above the valence-band top and 5.05 eV below the conduction-band bottom. It takes more than one electron at once (negative U), and there the charge 0 lies 0.23 eV higher.", "Counting from the valence-band top, the study from r²SCAN's energies, in HSE06's gap of 5.7 eV, has (+1/0) at 0.78 eV; (0/−1) at 0.83 eV. That puts (+1/0) 4.92 eV and (0/−1) 4.87 eV below HSE06's conduction-band bottom. That study's energy at a charge of 0 isn't plain r²SCAN's, whose self-interaction tends to spread a carrier. The trapped hole's energy is taken from its orbital, as calculated in the same structure without that carrier.", "At a charge of −1, it has 7 O at 2.08 to 2.44 Å, where Hf had 7 O at 2.04 to 2.30 Å.", "The defect's own relaxation in DD-RSH-CAM gained 0.06 eV at +1, 0.04 eV at 0 and 0.02 eV at −1. With self-interaction taken out, the study in r²SCAN traps a hole 0.83 eV from the valence-band top, at a charge of 0. Methods can differ by half an eV or more on such a carrier, even on one structure.", "The following capture's numbers are only for information, and aren't settled, since one of its two states isn't counted as stable. At a charge of 0 the defect can capture an electron from the conduction-band bottom, which frees 5.27 eV. The atoms then move, by 3.0 amu^½ Å in mass-weighted distance, and give 1.38 eV to phonons, so the emission peaks at 3.89 eV. Of that relaxation, 0.33 eV is the correction for the cell's size, mostly for the ions' polarisation beyond it. The motion and its forces are only those within the cell. By the forces that set off that motion, the phonons' mean energy is 52 meV, and so the Huang–Rhys factor is 27. That makes the band 0.63 eV wide at half its height in the cold, and 0.72 eV at 300 K. The two states' parabolas cross 2.7 eV up, which is the classical barrier to capture without light. Any error in DD-RSH-CAM's gap passes into these energies. This capture is at the level (0/−1), 1.45 eV above the valence-band top and 5.27 eV below the conduction-band bottom. That isn't among the levels above, since the state at a charge of 0 misses being stable by 0.23 eV where it comes nearest. In that state, with one unpaired electron and 83% of the atoms' spin on one O, it has 7 O at 2.11 to 2.42 Å, where Hf had 7 O at 2.04 to 2.30 Å."]}, "run_times": ["HSE06 single point, with a search for lower states, in our DFT code, 2 runs (96 atoms): 339 to 774 s each on 8 vCPUs (AMD EPYC).", "HSE06 relaxation, with a search for lower states, in our DFT code, 4 runs (96 atoms): 505 to 3,257 s each on 8 vCPUs (AMD EPYC, Intel Xeon).", "HSE06 band edges of the host in our DFT code (12 atoms): 17 s on 16 vCPUs (AMD EPYC).", "HSE06 relaxation of the host's own cell in our DFT code (12 atoms): 60 s on 8 vCPUs (Intel Xeon).", "HSE06 band edges of the host in our DFT code (12 atoms): 54 s on 8 vCPUs (Intel Xeon).", "DD-RSH-CAM single point, with a search for lower states, in our DFT code, 2 runs (96 atoms): 485 to 1,252 s each on 8 vCPUs (AMD EPYC).", "DD-RSH-CAM relaxation, with a search for lower states, in our DFT code, 4 runs (96 atoms): 1,147 to 5,382 s each on 8 vCPUs (AMD EPYC, Intel Xeon).", "DD-RSH-CAM band edges of the host in our DFT code (12 atoms): 31 s on 16 vCPUs (AMD EPYC).", "DD-RSH-CAM relaxation of the host's own cell in our DFT code (12 atoms): 119 s on 8 vCPUs (AMD EPYC).", "DD-RSH-CAM band edges of the host in our DFT code (12 atoms): 67 s on 8 vCPUs (AMD EPYC).", "HSE06 single point of a reference in our DFT code, 2 runs (1 to 2 atoms): 26 to 61 s each on 8 vCPUs (AMD EPYC).", "r²SCAN single point, with a search for lower states, in our DFT code, 4 runs (96 atoms): 56 to 92 s each on 8 vCPUs (AMD EPYC).", "r²SCAN single point of a reference in our DFT code, 2 runs (1 to 2 atoms): 4 to 7 s each on 8 vCPUs (AMD EPYC)."]}